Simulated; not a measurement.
{"formula": "Sc4Co3Pt", "space_group": "Pmmm", "property": "Bader charges", "method": {"name": "r²SCAN, with Bader's analysis of the density", "program": "our DFT code", "known_error": "In our tests on over 100 crystals, our DFT code's and VASP's mean charges of an element differed by 0.01 e in the median, and by about 0.3 e at most, in perchlorates, where our DFT code's match a calculation with all the electrons."}, "notes": ["Sites are numbered by element in the order of the structure's list, and are given only where an element's atoms differ by 0.05 e or more.", "A Bader charge is not an oxidation state: in a salt it's usually smaller, and in an alloy it also counts how the atoms share the space.", "Our own script averages the atoms' charges, and gives any maximum of the density on a bond between two like atoms of a non-metal or metalloid to those atoms.", "Electrons between the atoms, as in an electride, count as an atom's unless the density has a maximum there.", "The values leave out spin–orbit coupling.", "The remaining notes are on the crystal's structure and ground state.", "r²SCAN puts the magnetic metals Cr, Fe and Co too low in energy beside many of their compounds, so one that has been made can seem unstable, most of all where that element is among its competing phases.", "r²SCAN can give a metal moments that are too large, or that the real one lacks, and can choose the wrong order."], "structure": {"cell": {"a": 3.203, "b": 4.5, "c": 8.968}, "sites": [["Sc", "1a", 0, 0, 0], ["Sc", "1c", 0, 0, 0.5], ["Sc", "2r", 0, 0.5, 0.2403], ["Co", "1f", 0.5, 0.5, 0], ["Co", "2s", 0.5, 0, 0.251], ["Pt", "1h", 0.5, 0.5, 0.5]], "relaxed_in": "r²SCAN", "starting_structure": "a calculated one from the Alexandria database"}, "values": {"mean_charges_e": {"Sc": 1.49, "Co": -1.34, "Pt": -1.94}, "charges_of_unlike_sites_e": {"Sc1": 1.44, "Sc2": 1.55, "Sc3": 1.48, "Co1": -1.52, "Co2": -1.25}, "mean_basin_volumes_Å3": {"Sc": 10.6, "Co": 20.3, "Pt": 25.8}}, "ground_state": {"method": "r²SCAN", "program": "our DFT code", "energy_above_hull_meV_per_atom": 9, "magnetic_order": "ferromagnetic"}, "notes_on_the_results": {"notes": ["The remaining notes are on the crystal's structure and ground state.", "The crystal lies 9 meV per atom above another structure of this formula, one built by analogy with a form of Sc₄Ni₃Pt, in space group R-3m."]}, "run_times": {"this_property": ["Our DFT code, r²SCAN single point with Bader charges (8 atoms, 640 k-points, spin-polarised): 44 s on 16 vCPUs (AMD EPYC)."]}}